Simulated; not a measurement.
{"formula": "SrCu2GeSe4", "space_group": "Pmn2_1", "property": "refractive index and optical absorption", "method": {"name": "r²SCAN+rVV10 by independent particles, moved to HSE06's gap, without excitons, local fields, phonons or spin–orbit coupling", "program": "dft", "known_error": "In our tests on 54 crystals with direct gaps over 1.2 eV, it missed the refractive index measured below the gap by 3% on average, while Abbe numbers were about a quarter too high, and absorption near the edge was often only half the measured."}, "notes": ["The onsets share the error of HSE06's gap. In our tests on 80 compounds of Cu or Ag, HSE06 missed the measured gap by 0.35 eV on average, and was usually too narrow.", "The remaining notes are on the crystal's structure and ground state.", "r²SCAN+rVV10 puts Cu's and Ag's filled d levels too high, so such a compound's gap is typically 0.6 to 1.1 eV too narrow, and can close."], "caution": "Some of these results are doubtful; see the notes after them.", "values": {"refractive_index_at_long_wavelengths": 2.73, "electronic_permittivity": 7.46, "refractive_index_at_589_nm": 3.24, "refractive_index_at_589_nm_by_polarisation": {"along a": 3.19, "along b": 3.1, "along c": 3.42}, "birefringence_at_long_wavelengths": 0.122, "birefringence_at_589_nm": 0.317, "abbe_number": null, "onset_of_direct_absorption_at_1_per_μm_eV": 1.81, "onset_above_band_gap_eV": 0.13, "onset_of_direct_absorption_at_10_per_μm_eV": 2.39, "direct_absorption_at_589_nm_per_μm": 3.7, "efficiency_of_an_ideal_solar_cell_0.5_μm_thick_by_direct_absorption_percent": 24.5}, "structure": {"cell": {"a": 9.042, "b": 6.474, "c": 6.635}, "sites": [["Sr", "2a", 0, 0.2899, 0], ["Cu", "4b", 0.2487, 0.6933, 0.0368], ["Ge", "2a", 0, 0.8033, 0.5138], ["Se", "2a", 0, 0.1627, 0.5624], ["Se", "2a", 0, 0.7834, 0.1539], ["Se", "4b", 0.2021, 0.6439, 0.6795]], "relaxed_in": "r²SCAN+rVV10", "starting_structure": "a calculated one from the Alexandria database"}, "ground_state": {"method": "r²SCAN+rVV10", "program": "dft", "energy_above_hull_meV_per_atom": 80, "magnetic_order": "none"}, "notes_on_the_results": {"notes": ["Every transition is moved up by 0.79 eV, which makes the least direct gap 1.73 eV, as in HSE06. The band gap in HSE06 is 1.69 eV, and without phonons nothing is absorbed between the two.", "The transition across r²SCAN+rVV10's least direct gap, at Γ, is allowed: its Kane energy 2|p|²/m is 1.57 eV, as a mean over polarisations (0.00 along a, 4.7 along b and 0.00 along c).", "Some polarisation reaches 1 per μm at 1.74 eV, and at 2.11 eV all of them do, a spread of 0.37 eV. By axis, it is first reached at 2.11 eV along a, 1.74 eV along b and 1.95 eV along c.", "Up to 9 eV, the mean ε₂, smoothed by 0.1 eV, has peaks of 6.2 at 2.8 eV, 7.9 at 4.0 eV, 6.9 at 6.0 eV and 8.2 at 7.0 eV.", "Light of 589 nm lies above the direct gap, so the index there is the real part of a complex one, which we haven't tested and which can change fast with the wavelength. The mean index rises by 0.2908 from 656 to 486 nm, for an Abbe number of 7.7, which doesn't count, since the crystal absorbs at or near those wavelengths.", "Sunlight (AM1.5G) offers 22.8 mA/cm² above the band gap of 1.69 eV, of which a film 500 nm thick on a mirror, with no reflection at its front, absorbs 19.2. With only the radiative loss of a perfect absorber with that gap, a film's efficiency would be 24.5%.", "The remaining notes are on the crystal's structure and ground state.", "Another structure of this formula, one from the Materials Project in space group Ama2, lies 67 meV per atom below the crystal."]}, "run_times": {"this_property": ["HSE06 single point with band energies (16 atoms, 54 k-points, bands at 10 k-points): 2.7 min on 16 vCPUs (Intel Xeon).", "r²SCAN+rVV10 single point with independent-particle optics (16 atoms, 96 k-points, 48-point k-mesh for the optics, 208 bands, k·p interpolation between the k-points): 3.7 min on 4 vCPUs (Intel Xeon).", "r²SCAN+rVV10 single point with independent-particle optics (16 atoms, 96 k-points, 1 k-point for the optics, 34 empty bands): 55 s on 16 vCPUs (Intel Xeon).", "Together these used 73 vCPU-minutes."]}}